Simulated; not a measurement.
{"formula": "Ni5AuGa4", "space_group": "P4/mmm", "property": "optical response and colour of a metal", "method": {"name": "r²SCAN", "program": "dft", "known_error": "In our tests on 21 metals, its reflectance near 633 nm missed the measured one by 4 percentage points in the median, but by 19 to 28 in copper, TiN and AuAl₂, and in an earlier test by 38 in VN."}, "notes": ["The spectrum is that of independent particles, without local fields or spin–orbit coupling. The free electrons' damping isn't calculated, but taken as 0.1 eV. The transitions between bands are smeared by 0.1 eV, and their lifetimes, which would smooth peaks and dips, are left out.", "A reflectance is a flat surface's at normal incidence, and the colour is that of its mirror reflection in daylight. They and ε are means over polarisations. The film is free-standing and has that mean ε, and the sunlight is AM1.5G. The sphere is far smaller than the wavelength, and a value for a range is a mean over photon energy.", "The lowest plasmon is taken as the first energy at which ε₁ rises through zero with an ε₂ under 2, or under 5 if that zero is sharp. The strongest peak of energy loss can lie far higher. Over 8 eV ε₁ often grazes zero, so the plasmon can be many eV wide, and another zero could have counted. Its energy hasn't been tested against measurement."], "structure": {"cell": {"a": 2.881, "c": 14.835}, "sites": [["Ni", "1a", 0, 0, 0], ["Ni", "2g", 0, 0, 0.1928], ["Ni", "2g", 0, 0, 0.3808], ["Au", "1d", 0.5, 0.5, 0.5], ["Ga", "2h", 0.5, 0.5, 0.0968], ["Ga", "2h", 0.5, 0.5, 0.2919]], "relaxed_in": "r²SCAN", "starting_structure": "a calculated one from the Alexandria database"}, "values": {"unscreened_plasma_energy_of_free_electrons_eV": 6.27, "least_unscreened_plasma_energy_over_polarisations_eV": 5.81, "polarisation_of_plasmon_and_onset": "across c", "lowest_plasmon_eV": 14.31, "interband_onset_eV": null, "reflectance_percent": {"450 nm": 43, "550 nm": 48, "633 nm": 56, "650 nm": 58}, "permittivity_at_633_nm": {"ε1": -5.4, "ε2": 11}, "interband_ε2": {"0.5 eV": 32, "0.75 eV": 17, "1 eV": 20, "1.25 eV": 24, "1.5 eV": 15, "2 eV": 10, "3 eV": 6.8, "5 eV": 8.4}, "plasmonic_quality_−ε1/ε2_at_633_nm": 0.49, "colour_CIELAB": {"L*": 76, "a*": 3, "b*": 8, "C*": 8}, "sunlight_absorbed_by_an_opaque_piece_percent": 38, "daylight_through_a_10_nm_film_percent": 39, "width_of_hyperbolic_range_eV": 0.0, "absorption_of_a_small_sphere_in_water_um2_per_um3": {"400 to 700 nm": 26, "700 to 1350 nm": 5.8}, "mean_interband_ε2_from_800_to_2500_nm": 21}, "ground_state": {"method": "r²SCAN", "program": "dft", "energy_above_hull_meV_per_atom": 54, "magnetic_order": "none"}, "notes_on_the_results": {"notes": ["The free electrons' plasma energy is 6.27 eV (6.5 across c and 5.8 along c). The plasmon is given for light polarised across c, where the crystal conducts best. That polarisation's ε₁ first rises through zero at 3.04 eV, but with an ε₂ of 6.5 that is too damped to count as a plasmon. The lowest zero that is sharp, or has little loss, is the plasmon at 14.31 eV.", "Up to 8 eV, the mean ε₂ of the transitions between bands has local peaks of 24 at 1.2 eV, 13 at 4.4 eV and 13 at 5.9 eV. For light polarised across c, the ε₂ of the transitions between bands is already over 1 at 0.3 eV, the lowest energy that is looked at, so no onset is given. A clear window, in which it stays under 1 just above the plasmon, is looked for only where the plasmon lies under 5 eV.", "At 633 nm, depending on the polarisation, it reflects 57% across c and 54% along c, a contrast of 3 points.", "Between 0.5 and 5 eV, a small sphere of it in water absorbs with its most prominent peak at 2.96 eV, where its cross-section for each volume is 36 μm² per μm³ and ε is −0.66 + 6.9i for the polarisation that absorbs most. By 5 eV that cross-section has risen further, to 44. The sphere's plasmon needs ε₁ near −3.5 and a small ε₂.", "From 2.46 eV to 3.03 eV, ε₁ is negative for one polarisation and positive for another. But to count as hyperbolic it has to be larger in size than ε₂ in both, and no such range is 0.05 eV wide. Within that stretch it comes nearest at 2.90 eV, where ε is −1.2 + 7.3i across c and 1.3 + 7.9i along c."]}, "run_times": {"this_property": ["r²SCAN single point with independent-particle optics (10 atoms, 484 k-points, 242-point k-mesh for the optics, 149 bands, k·p interpolation between the k-points): 2.4 min on 4 vCPUs (Intel Xeon)."]}}